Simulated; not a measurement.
{"formula": "Ti4FeIr", "space_group": "P4/mmm", "property": "magnetocrystalline anisotropy and orbital moments", "method": {"name": "r²SCAN with spin–orbit coupling, in the projected form, by second variation, summed by tetrahedra", "program": "dft", "known_error": "On 20 ferromagnetic metals in our tests, given their measured structures and orders, it had the measured easy direction for 16 and the anisotropy constant within a factor of two for 10, but another order can reverse its sign. r²SCAN has no unique form for spins that can tilt. On 60 random magnets with small cells, in the DFT code but with smearing, older PAW data and coarser k-meshes, the spin–orbit part in its multicollinear form, which we trust less, differed from the projected form's by a median of 21%, and had the other sign for 6. In the projected form, second variation came within 10% of self-consistent runs for 56 of the 58 of those that had both."}, "notes": ["With so heavy an element, second variation can be a third off a self-consistent result.", "The anisotropy is for 0 K, and includes the dipolar energy. We haven't tested the orbital moments against measurements.", "An element's sites are numbered as they come in the structure.", "The remaining notes are on the crystal's structure and ground state.", "r²SCAN puts the magnetic metals Cr, Fe and Co too low in energy beside many of their compounds, so one that has been made can seem unstable, most of all where that element is among its competing phases."], "caution": "The crystal's structure or ground state is in some doubt; see the notes after the results.", "structure": {"cell": {"a": 3.026, "c": 9.652}, "sites": [["Ti", "2g", 0, 0, 0.3347], ["Ti", "2h", 0.5, 0.5, 0.1493], ["Fe", "1a", 0, 0, 0], ["Ir", "1d", 0.5, 0.5, 0.5]], "relaxed_in": "r²SCAN", "starting_structure": "a calculated one from the Alexandria database"}, "values": {"anisotropy_constant_MJ_per_m3": 0.22, "anisotropy_energy_meV_per_magnetic_atom": 0.12, "easy_axis": "c", "direction_is_clear_of_the_k_point_error": true, "orbital_moments_μB": {"spins along c": {"Ti1": 0.002, "Ti2": -0.005, "Fe": 0.017}, "spins along a": {"Ti1": 0.0, "Ti2": -0.005, "Fe": 0.014}}}, "ground_state": {"method": "r²SCAN", "program": "dft", "energy_above_hull_meV_per_atom": 63, "magnetic_order": "ferromagnetic", "kind_of_order_is_decided_in_this_method": false}, "notes_on_the_results": {"notes": ["Spin–orbit coupling is added to the collinear state by second variation. In r²SCAN the spin moments within atomic spheres are Ti1 0.04, Ti2 −0.25, Fe 0.96 μB.", "The easy axis is c. Spins at right angles to it, along a, cost 0.121 meV per magnetic atom more, so K = 0.220 MJ/m³, to within about 0.045 from the k-points and how they are summed.", "In meV per magnetic atom, the energy along a less that along c is made of +0.097 from spin–orbit coupling in second variation with smearing, +0.027 from removing the smearing and −0.003 from the dipolar fields between the atoms (without a sample's shape). Half the change in each element's spin–orbit energy is Ti +0.001, Fe +0.033, Ir +0.056. That splits what two elements cause together equally between them, and would add up to the first part if second order were exact.", "Orbital moments are means over a site's atoms, projected on orthogonalised (Löwdin) atomic orbitals, in second variation, and positive where parallel to the atom's spin.", "The dipolar part is summed over the spin density of the run without spin–orbit coupling. It leaves out each atom's field on itself, taking an atom to be all the points that lie nearest to it. With touching spheres as the atoms, it would be −0.002 meV per magnetic atom, in place of −0.003.", "In its projected form, r²SCAN sees the spin density only along the direction that is being tested, so a tilt of the spins away from that direction has no exchange field.", "The moments in this calculation differ from the ground state's by up to 0.15 μB, so it may be in another electronic state, with another anisotropy.", "The finest k-mesh has 3,456 points. The directions' energies are summed on it by tetrahedra, which have no smearing but converge more slowly with the k-mesh. The density, the spin and orbital moments and the elements' shares have a Gaussian smearing of 0.1 eV. The PAW data and the cutoff, of 627 eV, are the defaults of the DFT code.", "The remaining notes are on the crystal's structure and ground state.", "The magnetic order is undecided, since the lowest states are too close to rank with confidence. DFT often gives a metal weak moments that the real one lacks, so this one's may not be real."]}, "run_times": {"this_property": ["r²SCAN single point (6 atoms, 432 k-points, spin-polarised): 27 s on 4 vCPUs (Intel Xeon).", "NumPy and SciPy, dipolar sum over the spin density: 4 s on 4 vCPUs (Intel Xeon).", "r²SCAN single point with force-theorem magnetic anisotropy, continued from the converged state (6 atoms, 432 k-points, 3,456-point k-mesh for the non-self-consistent bands, spin-polarised): 2.5 min on 4 vCPUs (Intel Xeon).", "Together these used 12 vCPU-minutes."]}}